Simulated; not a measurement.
{"formula": "PtN2", "space_group": "Pa-3", "property": "doping limits", "method": {"name": "r²SCAN supercells of the charged native defects, at one k-point, corrected for their size, and set against HSE06's band edges", "program": "VASP 6.6.1, with our DFT code for the band edges and the permittivity, and pydefect 0.10.1 for the correction", "known_error": "Where two crystals' limits differed by 0.75 eV or more, the one with the lower value had reached the higher measured carrier density in 26 of 26 p-type pairs, mostly against three oxides, and 36 of 47 n-type ones, and in wide gaps the limits can be too hopeful by 0.7 eV or more."}, "notes": ["A limit is the Fermi level at which the first of these native defects costs nothing, and says nothing of whether a dopant dissolves or is shallow.", "The remaining notes are on the crystal's structure and ground state.", "The gap in r²SCAN is typically 20 to 30% too narrow, by our tests."], "caution": "Some of these results are doubtful; see the notes after them.", "structure": {"cell": {"a": 4.82}, "sites": [["Pt", "4a", 0, 0, 0], ["N", "8c", 0.4151, 0.4151, 0.4151]], "relaxed_in": "r²SCAN", "starting_structure": "a calculated one from the Open Quantum Materials Database"}, "values": {"host_band_gap_eV": 2.45, "p_type_limit_above_valence_band_eV": -1.42, "n_type_limit_below_conduction_band_eV": -0.14, "growth_for_these_limits": "the only one that competing phases leave"}, "ground_state": {"method": "r²SCAN", "program": "our DFT code", "energy_above_hull_meV_per_atom": 359, "magnetic_order": "none"}, "notes_on_the_results": {"notes": ["The limits are from vacancies of Pt and N; the vacancy of a whole N₂ group; interstitial Pt and N; the antisites Pt on N and N on Pt. Net charges are in brackets, with any spin. The elements' usual charges are no guide here, so each is taken with its electrons paired at growing charges of both signs, up to one that is too great for it, and beyond 4 only as far as its ions' full charges lead. Unpaired electrons are tried where one of those states has a level for them. A listed state needn't be the defect's stable one anywhere in the gap, and at a high charge may include carriers that the host traps beside it. A defect that rebuilds its bonds in a way that wasn't calculated may cost less, which would make a limit too hopeful. No group was calculated as an interstitial. The supercell has 96 atoms, and its images lie 9.6 Å apart. There, at one mean-value k-point, away from Γ, VASP relaxed 95 defect structures with PBEsol, and then, with r²SCAN, each defect's best at each charge that it held. A relaxation stops, often at its first step in the second functional, once it is predicted to gain under 4 meV more in the first or 8 meV in the second, and that gain is counted. One that runs out of steps may have up to 50 meV left. The size correction (after Kumagai and Oba) uses a static permittivity of 19.2.", "Aligned by the mean electrostatic potential, HSE06's valence-band top lies 0.46 eV below r²SCAN's, and its conduction-band bottom 0.37 eV above r²SCAN's, whose gap is 1.62 eV with the supercell's settings. These values leave out spin–orbit coupling, which narrows the ground state's gap by 0.02 eV. In compounds of Pt, HSE06's gap may err either way, and the limits with it, which we haven't checked. The chemical potentials are bounded by the crystal's competing phases, calculated in our DFT code with r²SCAN at 0 K, and by N₂ at 1000 K and 1 bar, with free energies from CODATA and the NIST-JANAF tables. Any lower form of its own formula is ignored. These energies put the crystal 349 meV per atom above its competing phases of other formulas, so it is taken as level with them, which narrows the chemical potentials' range or fixes them. No growth is in equilibrium with so unstable a crystal. Its own atoms' chemical potentials are on average 0.35 eV higher than those that are used, and one element's may be many times that, which could shift a limit either way.", "p-type limit: −1.42 eV, counted from the valence-band top into the gap, and so inside the band. Only with the Fermi level there would the Pt vacancy (2+) cost nothing. This is with chemical potentials, counted from the elements at 0 K, of 0.00 eV for Pt and 0.00 eV for N, in equilibrium with elemental Pt. By these energies the crystal can't form from N₂ at 1000 K and 1 bar (−1.03 eV for N).", "In that growth, with the Fermi level at the valence-band top, the formation energies, in the order in which the donors would pin it, are 2.83 eV for the Pt vacancy (2+), 2.89 eV for the N₂ vacancy (2+), 1.87 eV for the N vacancy (+), 7.85 eV for N on Pt (4+, spin 1/2), 6.64 eV for N on Pt (3+, spin 1), 6.97 eV for interstitial N (3+), 11.81 eV for interstitial Pt (5+, spin 1/2), 2.55 eV for the N₂ vacancy (+, spin 1/2), 5.58 eV for N on Pt (2+, spin 3/2), 5.65 eV for interstitial N (2+, spin 1/2), 11.74 eV for interstitial Pt (4+), 3.35 eV for the Pt vacancy (+, spin 1/2), 12.08 eV for interstitial Pt (3+, spin 1/2), 5.70 eV for interstitial N (+), 5.81 eV for Pt on N (+), 6.16 eV for N on Pt (+, spin 1), 12.65 eV for interstitial Pt (2+) and 13.64 eV for interstitial Pt (+, spin 1/2). Where a defect costs more at a greater charge, by these energies it never takes that charge with the Fermi level in the gap. Around the Pt vacancy (2+), its 6 nearest N (at first 2.08 Å away) move about 0.15 Å outwards.", "n-type limit: −0.14 eV, counted from the conduction-band bottom into the gap, and so inside the band. Only with the Fermi level there would the Pt vacancy (4−) cost nothing. In a gap this wide, the error in that edge leaves it open whether n-type doping is hindered. This is in the same growth.", "In that growth, with the Fermi level at the conduction-band bottom, the formation energies, in the order in which the acceptors would pin it, are 0.54 eV for the Pt vacancy (4−), 0.43 eV for the N₂ vacancy (2−), 1.07 eV for the Pt vacancy (3−, spin 1/2), 1.80 eV for the N vacancy (3−, spin 1), 1.30 eV for the N vacancy (2−, spin 1/2), 1.75 eV for the Pt vacancy (2−, spin 1), 1.19 eV for the N₂ vacancy (−, spin 1/2), 5.74 eV for N on Pt (4−, spin 1/2), 1.54 eV for the N vacancy (−), 4.96 eV for N on Pt (3−, spin 1), 4.83 eV for N on Pt (2−, spin 1/2), 2.77 eV for the Pt vacancy (−, spin 3/2), 5.40 eV for N on Pt (−), 5.68 eV for interstitial N (−), 6.34 eV for Pt on N (−) and 14.85 eV for interstitial Pt (−, spin 1/2). Where a defect costs more at a greater charge, by these energies it never takes that charge with the Fermi level in the gap. Around the Pt vacancy (4−), its 6 nearest N (at first 2.08 Å away) move by under 0.05 Å on average.", "The Pt vacancy (4+), the Pt vacancy (3+), the N vacancy (3+), the N vacancy (2+), the N₂ vacancy (4+), the N₂ vacancy (3+), Pt on N (3+) and Pt on N (2+) are left out, since each doesn't hold that charge here, and takes electrons from the valence band or from distant atoms. The N vacancy (4−), the N₂ vacancy (4−), the N₂ vacancy (3−), interstitial Pt (2−), interstitial N (3−), interstitial N (2−), Pt on N (3−), Pt on N (2−) and N on Pt (5−) are left out, since each doesn't hold that charge here, and gives electrons to the conduction band or to distant atoms. Whether a defect holds a charge was tested only in PBEsol or r²SCAN, so a state that is left out might be held with the Fermi level between r²SCAN's band edge and HSE06's. Both limits lie beyond r²SCAN's own band edges, so such a state could pin the Fermi level sooner. A hole or an electron in a wide orbital that is made of a band's own states is taken to move with that band's edge from r²SCAN to HSE06. The formation energies above include that change, which is 0.92 eV for the N₂ vacancy (2+), 0.46 eV for the N₂ vacancy (+, spin 1/2), 0.92 eV for interstitial N (3+), 0.92 eV for N on Pt (3+, spin 1), 1.83 eV for N on Pt (4+, spin 1/2), 1.11 eV for the N vacancy (3−, spin 1), 0.37 eV for the N vacancy (2−, spin 1/2), 0.37 eV for interstitial Pt (−, spin 1/2), 0.37 eV for N on Pt (3−, spin 1) and 1.11 eV for N on Pt (4−, spin 1/2). Far inside a band, a charge state that wasn't calculated can form first. So may one that the defect doesn't hold at the band's edge. Such a limit can therefore be too hopeful, by up to about 1 eV.", "The remaining notes are on the crystal's structure and ground state.", "Learned potentials relaxed some other structures of this formula and put them higher, and DFT didn't calculate them, so one may still be lower."]}, "run_times": {"this_property": ["Our DFT code, r²SCAN single point (12 atoms, 5×5×5 k-mesh): 3 s on 4 vCPUs (AMD EPYC 9R45).", "Our DFT code, HSE06 single point with band energies (12 atoms, 5×5×5 k-mesh, bands at 2 k-points): 32 s on 16 vCPUs (AMD EPYC).", "Our DFT code, r²SCAN single point with band energies (12 atoms, 250 k-points, bands at 4 k-points): 4 s on 4 vCPUs (AMD EPYC 9R45).", "Our DFT code, r²SCAN DFPT Γ-point phonons, permittivity and Born charges with their ground state (12 atoms, 128 k-points, 432-point k-mesh for the density and further k-points of its own for the field's response): 42 s on 4 vCPUs (AMD EPYC 9R45).", "pydefect, finite-size charge corrections, 141 runs: 2 to 7 s each on 4 vCPUs, summing to 7.8 min.", "Its runs, timed or not, include those on the perfect crystal, and any on an element, but not those behind its hull of competing phases."]}}